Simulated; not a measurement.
{"formula": "Li6CuF8", "space_group": "I4/mmm", "property": "relaxed structure and formation energy", "method": {"name": "r²SCAN", "program": "dft", "known_error": "On oxides and halides in our tests, it missed measured formation enthalpies by 0.07 eV per atom and volumes by 1% on average. Its competing phases and elements may have used any of our builds. Put on one zero, their energies agreed within 0.13 meV per atom in nine of ten, but about one magnetic run in fifty ended in another state."}, "notes": ["A learned potential took the relaxation's first steps, and DFT finished it. No distortion of lower symmetry was looked for, except any that an order of spins or orbitals brings, so the crystal may be unstable against one.", "The hull is built from a list of measured and predicted phases of these elements, in the same method. Most of those were relaxed by a learned potential and then loosely by DFT, which in a few left the potential's cell as it was.", "In our tests the cohesive energies of 22 transition metals missed by 0.4 eV per atom on average, and a compound carries its elements' errors in proportion.", "A label such as Li1 counts that element's sites, in the structure's order.", "The formation energy is relative to bcc Li, fcc Cu and F₂ molecules.", "r²SCAN can choose the wrong magnetic order, or give one to a crystal that really has none."], "caution": "Some of these results are doubtful; see the notes after them.", "values": {"formation_energy_eV_per_atom": -2.86, "energy_above_hull_meV_per_atom": 43, "cohesive_energy_eV_per_atom": 4.22, "band_gap_eV": 0.95, "gap_is_direct": false, "least_direct_gap_eV": 1.02, "density_g_per_cm3": 3.16, "volume_Å3_per_atom": 9.02, "magnetic_order": "ferromagnetic", "kind_of_order_is_decided_in_this_method": false, "net_moment_μB_per_formula_unit": 1.0, "dimensions_of_bonding": 3, "is_polar": false, "nearest_neighbours_Å": {"Cu–F": 1.91, "Li–F": 2.0}, "neighbours": {"Li1": "6 F (4 at 2.01 and 2 at 2.10 Å) [LiF₆ octahedron, angles 85 to 95°]", "Li2": "6 F (2 at 2.00, 2 at 2.01 and 2 at 2.11 Å) [LiF₆ octahedron]", "Cu": "6 F (4 at 1.91 and 2 at 2.14 Å) [CuF₆ octahedron, uneven bonds]", "F1": "6 Li (4 at 2.00 and 2 at 2.10 Å)", "F2": "4 Li at 2.01 Å and 1 Cu at 2.14 Å", "F3": "1 Cu at 1.91 Å and 4 Li (2 at 2.01 and 2 at 2.11 Å)"}, "shortest_distances_of_other_pairs_Å": {"Li–Li": 2.84, "Li–Cu": 2.84}, "lowest_mixture_of_other_formulas": [{"formula": "LiF", "space_group": "Fm-3m", "share_of_atoms": 0.8, "formation_energy_eV_per_atom": -3.171, "structure_is_from": "the Materials Project"}, {"formula": "CuF2", "space_group": "P2_1/c", "share_of_atoms": 0.2, "formation_energy_eV_per_atom": -1.833, "structure_is_from": "the Materials Project"}], "energy_above_that_mixture_meV_per_atom": 43}, "structure": {"cell": {"a": 5.67, "c": 8.414}, "sites": [["Li", "4c", 0, 0.5, 0], ["Li", "8f", 0.25, 0.25, 0.25], ["Cu", "2a", 0, 0, 0], ["F", "4d", 0, 0.5, 0.25], ["F", "4e", 0, 0, 0.2539], ["F", "8h", 0.2384, 0.2384, 0]], "relaxed_in": "r²SCAN", "before_relaxation": {"source": "a calculated one from the Materials Project", "space_group": "Fm-3m", "cell": {"a": 8.297}, "sites": [["Li", "24d", 0, 0.25, 0.25], ["Cu", "4a", 0, 0, 0], ["F", "8c", 0.25, 0.25, 0.25], ["F", "24e", 0.243, 0, 0]]}}, "notes_on_the_results": {"notes": ["The crystal's relaxation began in space group Fm-3m with 15 atoms in the primitive cell, and didn't keep that symmetry.", "Through its 6 F, each Li shares edges with 8 Li and 2 Cu, and corners with 6 Li (Li–F–Li 175 to 180°). Through its 6 F, Cu shares edges with 12 Li.", "Another structure of this formula, one from the Materials Project in space group P4/mmm, lies 2 meV per atom above the crystal, which counts as a tie, and has nearly the same volume.", "The magnetic order is undecided, since the lowest states are too close to rank with confidence.", "The gap depends on the order: in r²SCAN and on the same k-points, another state, with opposed spins and no net moment, has a gap that is 0.07 eV wider.", "The band gap is indirect, from Γ to the zone-boundary point k = (0.5, 0.5, 0.5). Both edges of the gap belong to the minority spin. The least direct gap within one spin lies at the zone-boundary point k = (0.5, 0.5, 0.5). Here k is in the reciprocal axes of the conventional cell.", "Without a U, the gap in r²SCAN of a compound with moments on an open d shell can be several times too narrow."]}, "run_times": {"relaxation_and_ground_state": ["The learned potential PET-MAD, first guess at the structure, which DFT may not use (15 atoms): 10 s on 4 vCPUs (AMD EPYC).", "r²SCAN single point, 11 runs (15 atoms): from 4 s (6×6×6 k-mesh, light settings) to 17 s (7×7×7 k-mesh, spin-polarised) on 4 vCPUs, summing to 2.0 min.", "r²SCAN single point, 5 runs (30 atoms, spin-polarised): from 8 s (108 k-points, light settings) to 26 s (150 k-points) on 16 vCPUs (Intel Xeon), summing to 75 s.", "r²SCAN relaxation, 3 runs (spin-polarised): from 10 s (15 atoms, 7×7×7 k-mesh, 6 steps) to 17 s (30 atoms, 64 k-points, 8 steps) on 16 vCPUs (Intel Xeon), summing to 41 s.", "r²SCAN single point with band energies (15 atoms, 7×7×7 k-mesh, bands at 91 k-points, spin-polarised): 6 s on 16 vCPUs (AMD EPYC).", "r²SCAN single point with band energies (15 atoms, 7×7×7 k-mesh, bands at 6 k-points, spin-polarised): 33 s on 4 vCPUs (Intel Xeon).", "Together these used 43 vCPU-minutes."]}}